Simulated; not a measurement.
{"formula": "V4(P4O13)(PO4)(P2O7)", "space_group": "P-1", "property": "Bader charges", "method": {"name": "r²SCAN+U (U = 1 eV on V), with Bader's analysis of the density", "program": "our DFT code", "known_error": "In our tests on over 100 crystals, our DFT code's and VASP's mean charges of an element differed by 0.01 e in the median, and by about 0.3 e at most, in perchlorates, where our DFT code's match a calculation with all the electrons."}, "notes": ["Sites are numbered by element in the order of the structure's list, and are given only where an element's atoms differ by 0.05 e or more.", "A Bader charge is not an oxidation state: in a salt it's usually smaller, and in an alloy it also counts how the atoms share the space.", "Our own script averages the atoms' charges, and gives any maximum of the density on a bond between two like atoms of a non-metal or metalloid to those atoms.", "The remaining notes are on the crystal's structure and ground state.", "In our tests on oxides, the gap in r²SCAN with a U missed measured ones by 0.5 eV on average, and was about as often too wide as too narrow.", "r²SCAN+U can choose the wrong magnetic order, or give one to a crystal that really has none."], "caution": "The crystal's structure or ground state is in some doubt; see the notes after the results.", "values": {"mean_charges_e": {"V": 2.14, "P": 3.9, "O": -1.49}, "charges_of_unlike_sites_e": {"V1": 2.29, "V2": 2.09, "V3": 2.09, "V4": 2.1, "O1": -1.51, "O2": -1.49, "O3": -1.41, "O4": -1.4, "O5": -1.38, "O6": -1.49, "O7": -1.45, "O8": -1.49, "O9": -1.51, "O10": -1.45, "O11": -1.59, "O12": -1.6, "O13": -1.47, "O14": -1.47, "O15": -1.59, "O16": -1.49, "O17": -1.5, "O18": -1.5, "O19": -1.59, "O20": -1.46, "O21": -1.5, "O22": -1.49, "O23": -1.52, "O24": -1.5}, "mean_basin_volumes_Å3": {"V": 7.7, "P": 2.8, "O": 15.2}}, "structure": {"cell": {"a": 10.077, "b": 10.265, "c": 10.692, "alpha": 109.04, "beta": 111.67, "gamma": 104.75}, "sites": [["V", "2i", 0, 0.3942, 0.2416], ["V", "2i", 0.0135, 0.1608, 0.3872], ["V", "2i", 0.4869, 0.3303, 0.9123], ["V", "2i", 0.4972, 0.1101, 0.4227], ["P", "2i", 0.2295, 0.6746, 0.6126], ["P", "2i", 0.2389, 0.4678, 0.7432], ["P", "2i", 0.2485, 0.1113, 0.9762], ["P", "2i", 0.2528, 0.0432, 0.5534], ["P", "2i", 0.2732, 0.2808, 0.2709], ["P", "2i", 0.3045, 0.5602, 0.2405], ["P", "2i", 0.3101, 0.8803, 0.0627], ["O", "2i", 0.1056, 0.0026, 0.827], ["O", "2i", 0.1145, 0.7107, 0.6686], ["O", "2i", 0.1254, 0.4857, 0.1735], ["O", "2i", 0.1309, 0.5086, 0.8029], ["O", "2i", 0.1324, 0.778, 0.9451], ["O", "2i", 0.138, 0.2853, 0.3033], ["O", "2i", 0.1344, 0.5552, 0.4454], ["O", "2i", 0.138, 0.9167, 0.5554], ["O", "2i", 0.1521, 0.3227, 0.5996], ["O", "2i", 0.1614, 0.0759, 0.4263], ["O", "2i", 0.1873, 0.1624, 0.0953], ["O", "2i", 0.3126, 0.6004, 0.7084], ["O", "2i", 0.3362, 0.9387, 0.2228], ["O", "2i", 0.3479, 0.1842, 0.7081], ["O", "2i", 0.3504, 0.0268, 0.0331], ["O", "2i", 0.3474, 0.5682, 0.1229], ["O", "2i", 0.3517, 0.2543, 0.9906], ["O", "2i", 0.361, 0.8138, 0.6523], ["O", "2i", 0.365, 0.4421, 0.2914], ["O", "2i", 0.3753, 0.998, 0.5129], ["O", "2i", 0.3819, 0.4794, 0.8725], ["O", "2i", 0.3813, 0.7086, 0.3814], ["O", "2i", 0.3863, 0.2398, 0.3651], ["O", "2i", 0.4109, 0.8046, 0.032]], "relaxed_in": "r²SCAN+U (U = 1 eV on V)", "starting_structure": "a calculated one from the Materials Project"}, "ground_state": {"method": "r²SCAN+U", "program": "our DFT code", "energy_above_hull_meV_per_atom": 8, "magnetic_order": "ferromagnetic", "kind_of_order_is_decided_in_this_method": false}, "notes_on_the_results": {"notes": ["The basins leave out 5% of the cell, where the density is under 0.001 electrons per bohr³.", "The remaining notes are on the crystal's structure and ground state.", "The magnetic order is undecided, since the lowest states are too close to rank with confidence."]}, "run_times": {"this_property": ["Our DFT code, r²SCAN+U single point with Bader charges (70 atoms, 48 k-points, spin-polarised): 11 min on 16 vCPUs (Intel Xeon)."]}}